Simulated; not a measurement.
{"formula": "Zr2IrGa3", "space_group": "Cm", "property": "Mössbauer parameters", "of": {"nucleus": "193Ir"}, "method": {"name": "r²SCAN", "program": "dft", "known_error": "These runs use's own PAW data, which differ from the ground state's."}, "notes": ["Spin–orbit coupling is left out, which can move the gradients at and beside Ir. In our tests it moved some heavy elements' by next to nothing, and Bi's in Bi₂Se₃ by over half.", "Where the asymmetry is near 1, the signs and Vzz's axis say little."], "structure": {"cell": {"a": 9.872, "b": 4.28, "c": 6.527, "beta": 130.9}, "sites": [["Zr", "2a", 0, 0, 0], ["Zr", "2a", 0.0822, 0, 0.5868], ["Ir", "2a", 0.3694, 0, 0.5875], ["Ga", "2a", 0.3725, 0, 0.1912], ["Ga", "2a", 0.697, 0, 0.9704], ["Ga", "2a", 0.7034, 0, 0.4117]], "relaxed_in": "r²SCAN", "starting_structure": "a calculated one from the Alexandria database"}, "values": {"sites": {"Ir": {"isomer_shift_mm_per_s": 0.57, "quadrupole_splitting_mm_per_s": 2.41, "Vzz_1e21_V_per_m2": 13.7, "asymmetry": 0.96, "Vzz_axis": "at 64° to its shortest bond (to Ga)"}}}, "ground_state": {"method": "r²SCAN", "program": "dft", "energy_above_hull_meV_per_atom": 59, "magnetic_order": "none"}, "notes_on_the_results": {"notes": ["The parameters are for atoms at rest. Velocities are for the γ ray of 73 keV. The splitting has the sign of eQVzz, for the ground level's tabulated quadrupole moment Q of +751 mb (Stone, IAEA, INDC(NDS)-0833, 2021).", "By Löwdin's projections in the DFT code, Ir's d orbitals hold 8.03 electrons, and dxy + dx²−y² − (dxz + dyz)/2 − dz² is +0.01, with z along the axis of Vzz. These counts move charge from anions to cations, so they compare only between sites with like neighbours, and to about 0.03 electron. A positive imbalance makes Vzz more positive, but uneven p orbitals, which aren't counted, often outweigh it.", "The isomer shift is against Ir metal, from the density at the nucleus by a straight line that is fitted to the measured shifts of 7 sites. So few sites make the known error itself unsure, and five of them are complex ions, which we calculated in salts of our own choice."]}, "run_times": {"this_property": ["r²SCAN single point with electric field gradients (6 atoms, 4,400 k-points): 1.7 min on 16 vCPUs (Intel Xeon).", "r²SCAN single point with electric field gradients on a coarser k-mesh as a check (6 atoms, 1,792 k-points): 52 s on 4 vCPUs (Intel Xeon).", "r²SCAN single point (6 atoms, 900 k-points): 70 s on 4 vCPUs (Intel Xeon).", "Together these used 35 vCPU-minutes."]}}